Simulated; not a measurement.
{"formula": "LiEuCu2F8", "space_group": "I422", "property": "magnetic ordering temperature, exchange couplings and magnons", "method": {"name": "r²SCAN+U (U = 3 eV on Cu and 5.4 eV on Eu) linear response, with a classical Monte Carlo", "program": "The DFT code and UppASD 6.0.2", "known_error": "Our tests had too few crystals with such spins to give its error."}, "notes": ["These values belong to the calculated collinear order, which may well not be the real one, and another order would have others.", "The spins are turned slightly, with all the electrons free to relax, and the energy is mapped on E = −Σ J e·e over pairs of unit vectors, so a positive J favours parallel spins.", "The response is on a k-mesh of 147 points, with 132 empty bands and a smearing of 0.05 eV.", "The Curie–Weiss temperature is much rougher than an ordering temperature, and can have the wrong sign where couplings compete.", "With a U the couplings and magnons may still be too strong. Classical spins order too low, which can hide that in the temperature.", "On Cu, r²SCAN's magnons are probably too high, as Sr₂CuO₂Cl₂'s are by over half.", "The remaining notes are on the crystal's structure and ground state.", "r²SCAN puts Eu's filled 4f levels too high, which narrows the gap of a compound of divalent Eu or closes it, and its volume can be 5% too small. It also binds trivalent Eu too weakly, by about 0.6 eV for each Eu atom beyond its usual error, in our test against measurement.", "Beside the open 4f shell of trivalent Ce, Eu or Yb, the gap in r²SCAN+U usually opens at the 4f levels, and was 4 to 8 times too narrow in our tests on five oxides.", "r²SCAN+U can choose the wrong magnetic order, or give one to a crystal that really has none."], "caution": "Some of these results are doubtful; see the notes after them.", "structure": {"cell": {"a": 5.278, "c": 10.298}, "sites": [["Li", "2a", 0, 0, 0], ["Eu", "2b", 0, 0, 0.5], ["Cu", "4d", 0, 0.5, 0.25], ["F", "16k", 0.1823, 0.3146, 0.8776]], "relaxed_in": "r²SCAN+U (U = 3 eV on Cu)", "starting_structure": "a calculated one, made by putting other elements into a structure from the Materials Project or the Crystallography Open Database and relaxing it with the learned potential PET-OMat"}, "values": {"curie_temperature_K": null}, "ground_state": {"method": "r²SCAN+U", "program": "dft", "energy_above_hull_meV_per_atom": 32, "magnetic_order": "ferromagnetic"}, "notes_on_the_results": {"notes": ["None of the figures below is given as a value, since its Eu has the moment of the trivalent ion, whose real orbital moment cancels its spin, so that the real crystal may lack the model's spins on Eu.", "This response gave KCuF₃ over four times its measured temperature, so for a fluoride with spins on Cu none of the figures below is given as a value.", "In this calculation it is an insulator. Its spins are Eu 6.00 and Cu 1.00 μB, with what they induce around them.", "The chief couplings in meV, each with the first atom's number of such neighbours: Eu–Cu +0.19 (8 at 3.69 Å); Cu–Cu +0.05 (4 at 3.73 Å), −0.01 (4 at 5.28 Å), −0.18 (4 at 6.36 Å), −0.01 (4 at 6.36 Å).", "All of one atom's couplings add up to: Eu +1.58, Cu +0.19 meV. The model fades them out between 7 and 14 Å, and each sum is of the faded ones, though the chief couplings are given whole.", "Cooled in UppASD, the model ends in a spiral or canted state, 0.11 meV per spin below this order. That gain is 25.5% of the cooled state's energy. In that state the Eu–Cu pairs at 3.69 Å that are parallel in this order have a mean cosine of +0.53, and the Cu–Cu pairs at 6.36 Å that are parallel in this order have a mean cosine of −0.44.", "In a classical Monte Carlo (UppASD) the cooled state orders at 1.5 K, against 3.4 K in mean field. That state isn't the collinear order that was calculated. Couplings from small turns may not hold so far from the calculated order, so they suggest only that turning some spins would lower it. The Curie–Weiss temperature is +1.8 K for these classical spins.", "In our tests this response put near neighbours' couplings up to about 4 meV too far in favour of the order that it started from. With couplings as weak as these, that can decide whether the order is stable, and raise its temperature and its magnons' energies and speeds.", "With the same couplings, quantum spins that all had one S would have mean-field and Curie–Weiss temperatures (S + 1)/S times as large as these classical ones. But the model's moments differ in size, and if the real spins do too, no such factor holds.", "The remaining notes are on the crystal's structure and ground state.", "Its Eu has a moment of about 6 μB, which marks it as trivalent, or nearly so. The real trivalent ion has no moment in its ground state, since its orbital moment, which is left out here, cancels its spin. r²SCAN+U also puts its one empty majority-spin 4f level at or just above the Fermi level, which closes any real gap or makes it far too narrow."]}, "run_times": {"this_property": ["r²SCAN+U single point (12 atoms, 5×5×5 k-mesh, spin-polarised, light settings): 14 s on 4 vCPUs (Intel Xeon).", "r²SCAN+U single point with exchange couplings (12 atoms, 147 k-points, spin-polarised): 3.0 min on 16 vCPUs (Intel Xeon).", "UppASD, classical Heisenberg Monte Carlo temperature scan with the model's ground state (3 spins and 355 couplings per cell, supercells of some thousands of spins): 49 s on 16 vCPUs (Intel Xeon).", "Together these used 63 vCPU-minutes."]}}